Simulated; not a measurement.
{"formula": "AgAlS2", "space_group": "P3m1", "property": "Seebeck coefficient against doping and temperature", "of": {"carriers": "holes"}, "method": {"name": "Boltzmann equation at a constant relaxation time, on HSE06's bands with spin–orbit coupling, as our own script fitted them to its levels and r²SCAN's", "program": "The DFT code and BoltzTraP2 26.3.1"}, "notes": ["BoltzTraP2 interpolated the bands from 475 k-points that symmetry leaves distinct, and misses further points near the edges by about 1 meV.", "Each mass is that of one parabolic band with as many holes and the same conductivity or Seebeck coefficient.", "The values without an axis are for grains of all orientations side by side.", "While one sign of carrier conducts, the coefficient depends on how the relaxation time changes with energy, and not on its length. The second set of values has scattering in proportion to the density of states, which in doped crystals missed measurements by more, nearly always falling short, and sometimes had the wrong sign.", "Doping only moves the Fermi level in the static crystal's bands, which is crude at 10²¹ per cm³. Phonon drag and polarons are left out, and whether the crystal can be so doped or so heated isn't calculated.", "The remaining notes are on the crystal's structure and ground state.", "The measured crystal that matches it was made under high pressure, and may be only metastable at normal pressure.", "A real form can lie above another if it is made at high pressure or temperature. DFT can also misrank two forms, as r²SCAN puts rutile above anatase, and hcp Co above bcc.", "r²SCAN puts Cu's and Ag's filled d levels too high, so such a compound's gap is typically 0.6 to 1.1 eV too narrow, and can close."], "caution": "Some of these results are doubtful; see the notes after them.", "values": {"net_doping_per_cm3": [1e+18, 1e+19, 1e+20, 1e+21], "seebeck_coefficient_microvolt_per_K": {"300 K": [638, 440, 248, 90], "600 K": [735, 537, 341, 162], "900 K": [796, 598, 400, 214]}, "seebeck_coefficient_with_scattering_by_density_of_states_microvolt_per_K": {"300 K": [568, 371, 186, 52], "600 K": [674, 476, 281, 112], "900 K": [735, 537, 341, 160]}, "seebeck_coefficient_by_axis_microvolt_per_K": {"a": {"300 K": [631, 433, 239, 77], "600 K": [719, 521, 324, 144], "900 K": [779, 581, 384, 199]}, "c": {"300 K": [664, 466, 275, 123], "600 K": [774, 576, 379, 194], "900 K": [827, 629, 431, 238]}}, "conductivity_over_relaxation_time_1e18_per_ohm_m_s": {"300 K": [0.033, 0.33, 3.2, 25], "600 K": [0.026, 0.26, 2.6, 23], "900 K": [0.023, 0.23, 2.3, 22]}, "conductivity_over_relaxation_time_by_axis_1e18_per_ohm_m_s": {"a": {"300 K": [0.038, 0.38, 3.7, 27], "600 K": [0.028, 0.28, 2.7, 23], "900 K": [0.023, 0.23, 2.3, 20]}, "c": {"300 K": [0.022, 0.22, 2.2, 23], "600 K": [0.023, 0.23, 2.3, 24], "900 K": [0.024, 0.24, 2.4, 25]}}, "fermi_level_below_the_valence_band_top_eV": {"300 K": [-0.12, -0.06, 0.0, 0.1], "600 K": [-0.31, -0.2, -0.07, 0.07], "900 K": [-0.53, -0.35, -0.17, 0.03]}, "conductivity_mass_in_electron_masses": {"300 K": [0.86, 0.87, 0.89, 1.1], "600 K": [1.1, 1.1, 1.1, 1.2], "900 K": [1.2, 1.2, 1.2, 1.3]}, "seebeck_mass_in_electron_masses": {"300 K": [3.1, 3.1, 3.1, 3.2], "600 K": [3.2, 3.2, 3.3, 3.4], "900 K": [3.5, 3.5, 3.5, 3.6]}, "highest_power_factor_over_relaxation_time_1e10_W_per_m_K2_s": {"300 K": 24, "600 K": 61, "900 K": 100}, "doping_at_that_power_factor_per_cm3": {"300 K": 4e+20, "600 K": 1e+21, "900 K": 1e+21}, "seebeck_coefficient_at_that_power_factor_microvolt_per_K": {"300 K": 152, "600 K": 162, "900 K": 214}, "gap_of_these_bands_eV": 2.84}, "structure": {"cell": {"a": 3.517, "c": 6.852}, "sites": [["Ag", "1a", 0, 0, 0], ["Al", "1b", "1/3", "2/3", 0.4652], ["S", "1a", 0, 0, 0.6462], ["S", "1c", "2/3", "1/3", 0.2614]], "relaxed_in": "r²SCAN", "starting_structure": "a measured one from the Crystallography Open Database"}, "ground_state": {"method": "r²SCAN", "program": "dft", "energy_above_hull_meV_per_atom": 74, "magnetic_order": "none"}, "notes_on_the_results": {"notes": ["The bands are r²SCAN's, corrected by a fit to HSE06's own levels at 61 k-points. Near the edges the fit misses a point that is left out of it by about 2 meV, on average.", "The bands have a gap of 2.84 eV, against a gap of 2.31 eV in r²SCAN with spin–orbit coupling.", "Within 0.3 eV of their top, the valence bands have maxima at a point near k = (0, 0.14, 0.07) (6 valleys), at a point near k = (0.17, 0.17, 0) (6 valleys, with one spin, 0.11 eV lower), at Γ (one valley, 0.12 eV lower) and at a point near k = (0.17, 0.16, 0) (6 valleys, with one spin, 0.18 eV lower). Here k is in the reciprocal axes of the conventional cell. Valleys with a barrier of under 15 meV between them count as one. Where the coupling parts the spins, a valley that is named for a point may lie beside it.", "The highest power factor is sought among the dopings of 10¹⁷ to 10²¹ per cm³ that give the coefficient the carriers' own sign, and leave the Fermi level within 0.5 eV of the gap. At 600 and 900 K it is still rising at one of those limits.", "The remaining notes are on the crystal's structure and ground state.", "The crystal lies 74 meV per atom above another structure of this formula, a measured one (COD 1509153) in space group I-42d."], "on_the_method": {"known_error": "In our only tests with gaps over 1 eV in r²SCAN, on three oxides and TiCoSb, whose gaps reach 2.2 eV, it fell short of all 14 measured coefficients, typically by a third."}}, "run_times": {"this_property": ["r²SCAN+SOC single point with band energies, 5 runs (4 atoms, 196 k-points): from 9 s (bands at 4 k-points) to 19 s (bands at 69 k-points) on 4 vCPUs (AMD EPYC), summing to 65 s.", "r²SCAN+SOC single point with band energies, 2 runs (4 atoms, 196 k-points): 12 s (bands at 214 k-points) and 14 s (bands at 244 k-points) on 16 vCPUs (AMD EPYC).", "Gaussian-process model of a hybrid's correction to the bands, 3 runs: 3 to 4 s each on 4 vCPUs (AMD EPYC), summing to 11 s.", "HSE06+SOC single point with band energies, 2 runs (4 atoms, 81 k-points, light settings): 39 s (bands at 20 k-points) and 49 s (bands at 28 k-points) on 16 vCPUs (AMD EPYC).", "BoltzTraP2, band interpolation and Boltzmann transport (4 atoms, 12 bands, 475 irreducible k-points): 40 s on 4 vCPUs (AMD EPYC).", "BoltzTraP2, band interpolation and search for valleys (4 atoms, 12 bands, 475 irreducible k-points): 33 s on 4 vCPUs (AMD EPYC).", "Together these used 40 vCPU-minutes."]}}